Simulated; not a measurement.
{"formula": "CrRu2Zn", "space_group": "P4/mmm", "property": "magnetocrystalline anisotropy and orbital moments", "method": {"name": "r²SCAN with spin–orbit coupling, in the projected form, by second variation, summed by tetrahedra", "program": "dft", "known_error": "On 20 ferromagnetic metals in our tests, given their measured structures and orders, it had the measured easy direction for 16 and the anisotropy constant within a factor of two for 10, but another order can reverse its sign. r²SCAN has no unique form for spins that can tilt. On 60 random magnets with small cells, in the DFT code but with smearing, older PAW data and coarser k-meshes, the spin–orbit part in its multicollinear form, which we trust less, differed from the projected form's by a median of 21%, and had the other sign for 6. In the projected form, second variation came within 10% of self-consistent runs for 56 of the 58 of those that had both."}, "notes": ["The anisotropy field is 2K/M, the magnetic hardness is √(K/μ₀M²), and the bound on the energy product is for a coercivity as large as that field.", "The anisotropy is for 0 K, and includes the dipolar energy. We haven't tested the orbital moments against measurements.", "The remaining notes are on the crystal's structure and ground state.", "r²SCAN puts the magnetic metals Cr, Fe and Co too low in energy beside many of their compounds, so one that has been made can seem unstable, most of all where that element is among its competing phases.", "r²SCAN can give a metal moments that are too large, or that the real one lacks, and can choose the wrong order."], "caution": "The crystal's structure or ground state is in some doubt; see the notes after the results.", "structure": {"cell": {"a": 2.922, "c": 6.131}, "sites": [["Cr", "1a", 0, 0, 0], ["Ru", "2h", 0.5, 0.5, 0.2408], ["Zn", "1b", 0, 0, 0.5]], "relaxed_in": "r²SCAN", "starting_structure": "a calculated one from the Alexandria database"}, "values": {"anisotropy_constant_MJ_per_m3": 1.33, "anisotropy_energy_meV_per_magnetic_atom": 0.44, "easy_axis": "c", "direction_is_clear_of_the_k_point_error": true, "anisotropy_field_T": 15, "magnetic_hardness_parameter": 5.86, "bound_on_the_energy_product_kJ_per_m3": 10, "spin_magnetisation_T": 0.22, "orbital_moments_μB": {"spins along c": {"Cr": 0.016, "Ru": 0.045}, "spins along a": {"Cr": 0.005, "Ru": 0.036}}}, "ground_state": {"method": "r²SCAN", "program": "dft", "energy_above_hull_meV_per_atom": 83, "magnetic_order": "ferromagnetic", "kind_of_order_is_decided_in_this_method": false}, "notes_on_the_results": {"notes": ["Spin–orbit coupling is added to the collinear state by second variation. In r²SCAN the spin moments within atomic spheres are Cr 1.65, Ru −0.34 μB. The magnetic atoms are taken to be those of Cr.", "The easy axis is c. Spins at right angles to it, along a, cost 0.44 meV per magnetic atom more, so K = 1.33 MJ/m³, to within about 0.07 from the k-points and how they are summed.", "In meV per magnetic atom, the energy along a less that along c is made of +0.45 from spin–orbit coupling in second variation with smearing, +0.01 from removing the smearing and −0.02 from the dipolar fields between the atoms (without a sample's shape). Half the change in each element's spin–orbit energy is Cr −0.08, Ru +0.51, Zn +0.01. That splits what two elements cause together equally between them, and would add up to the first part if second order were exact.", "Orbital moments are means over a site's atoms, projected on orthogonalised (Löwdin) atomic orbitals, in second variation, and positive where parallel to the atom's spin.", "The dipolar part is summed over the spin density of the run without spin–orbit coupling. It leaves out each atom's field on itself, taking an atom to be all the points that lie nearest to it.", "In its projected form, r²SCAN sees the spin density only along the direction that is being tested, so a tilt of the spins away from that direction has no exchange field.", "The finest k-mesh has 8,112 points. The directions' energies are summed on it by tetrahedra, which have no smearing but converge more slowly with the k-mesh. The density, the spin and orbital moments and the elements' shares have a Gaussian smearing of 0.1 eV. The PAW data and the cutoff, of 528 eV, are the defaults of the DFT code.", "The remaining notes are on the crystal's structure and ground state.", "The magnetic order is undecided, since the lowest states are too close to rank with confidence."]}, "run_times": {"this_property": ["r²SCAN single point (4 atoms, 1,014 k-points, spin-polarised): 16 s on 4 vCPUs (Intel Xeon).", "NumPy and SciPy, dipolar sum over the spin density: 2 s on 4 vCPUs (Intel Xeon).", "r²SCAN single point with force-theorem magnetic anisotropy, continued from the converged state (4 atoms, 1,014 k-points, 8,112-point k-mesh for the non-self-consistent bands, spin-polarised): 89 s on 4 vCPUs (Intel Xeon).", "Together these used 7.1 vCPU-minutes."]}}